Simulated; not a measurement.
{"formula": "YGaO3", "space_group": "Pnma", "property": "point defect", "of": {"defect": "interstitial H"}, "method": {"name": "r²SCAN supercell at one k-point, searched from several starting structures in PBEsol, corrected for its size, and set against HSE06's band edges", "program": "VASP 6.6.1, with our DFT code for the band edges and the permittivity, and pydefect 0.10.1 for the correction", "known_error": "Hydrogen's levels were 0.07 eV from measured ones on average in eight semiconductors, though in wide gaps it came out deep where a shallow state is also seen; formation energies were 0.5 eV off for Schottky and Frenkel pairs, nearly all in halides, and a like calculation of neutral oxygen vacancies was 0.8 eV off."}, "notes": ["Charges from +1 to −1 were calculated, in a supercell of 80 atoms whose images lie 10.5 Å apart. There, at one mean-value k-point, away from Γ, VASP relaxed twelve defect structures with PBEsol, and then, with r²SCAN, the best at each charge that the defect held. A relaxation stops, often at its first step in the second functional, once it is predicted to gain under 4 meV more in the first or 8 meV in the second, and that gain is counted. One that runs out of steps may have up to 50 meV left. The size correction (after Kumagai and Oba) uses a static permittivity of 17.5 to 19.9 by axis.", "Only its likeliest places were calculated, so a lower one may have been missed. Only the nearest neighbours are listed, so longer bonds may be left out. HSE06 often makes so wide a gap too narrow, by a few tenths of an eV or, in the widest, by over 2 eV, so levels may lie further from one edge or both than is given, and one just inside the true gap may be missed. The edges' error also passes into the formation energies of charged states, and of those with a shallow or localised carrier.", "The remaining notes are on the crystal's structure and ground state.", "The gap in r²SCAN is typically 20 to 30% too narrow, by our tests."], "caution": "Some of these results are doubtful; see the notes after them.", "structure": {"cell": {"a": 5.536, "b": 7.545, "c": 5.256}, "sites": [["Y", "4c", 0.0671, 0.25, 0.4821], ["Ga", "4a", 0, 0, 0], ["O", "4c", 0.4651, 0.25, 0.6057], ["O", "8d", 0.197, 0.5543, 0.6952]], "relaxed_in": "r²SCAN", "starting_structure": "a calculated one from the Materials Cloud three-dimensional crystals database, as copied in the data set Massive Atomic Diversity"}, "values": {"host_band_gap_eV": 5.82, "stable_charges": [1, -1], "transition_levels": [{"charges": "+1/-1", "above_valence_band_eV": 4.72, "below_conduction_band_eV": 1.1}], "formation_energy_with_fermi_level_at_valence_band_top_eV": {"+1": -1.72, "-1": 7.71}, "formation_energy_with_fermi_level_in_mid_gap_eV": 1.19, "growth_for_these_energies": {"favours_the_defect": "most", "chemical_potentials_from_elements_at_0_K_eV": {"H": -0.71}, "in_equilibrium_with": ["H₂ gas at 1000 K and 1 bar"]}}, "ground_state": {"method": "r²SCAN", "program": "our DFT code", "energy_above_hull_meV_per_atom": 31, "magnetic_order": "none"}, "notes_on_the_results": {"notes": ["Aligned by the mean electrostatic potential, HSE06's valence-band top lies 0.78 eV below r²SCAN's, and its conduction-band bottom 0.24 eV above r²SCAN's, whose gap is 4.80 eV with the supercell's settings. Unless it is said below, a deep level stays put while those edges move, so its depth changes by that edge's shift.", "The level (+1/−1) takes more than one electron at once (negative U), and there the charge 0 lies 0.73 eV higher with its electron self-trapped (and its self-interaction taken out).", "At a charge of +1, it has 1 O at 0.98 Å. At a charge of −1, it has 2 Y at 1.89 to 1.96 Å and 2 O at 2.03 to 2.11 Å.", "These further numbers aren't settled. The distortion that traps the electron costs 2.34 eV, so that its light would peak at 3.10 eV.", "With the Fermi level at the valence-band top, the formation energy is 3.72 eV at a charge of 0. By these runs that charge is never stable.", "H₂ is taken as no richer than at 1000 K and 1 bar, and all else is at 0 K. Steam and hydrogen's other gaseous compounds are counted only as solids at 0 K, so in a crystal that hydrogen reduces easily the true formation energy is higher. With the Fermi level less than 1.72 eV above the valence-band top its energy is below zero, so it would form until it had pushed the Fermi level back."]}, "run_times": {"this_property": ["Our DFT code, r²SCAN single point (20 atoms, 54 k-points): 10 s on 4 vCPUs (AMD EPYC).", "Our DFT code, HSE06 single point with band energies (20 atoms, 24 k-points, bands at 2 k-points): 43 s on 16 vCPUs (AMD EPYC).", "Our DFT code, r²SCAN single point with band energies (20 atoms, 96 k-points, bands at 4 k-points): 16 s on 4 vCPUs (AMD EPYC).", "Our DFT code, r²SCAN DFPT Γ-point phonons, permittivity and Born charges with their ground state (20 atoms, 54 k-points, further k-points of its own for the field's response): 30 s on 16 vCPUs (AMD EPYC).", "pydefect, finite-size charge corrections, 16 runs: 2 to 3 s each on 4 vCPUs (AMD EPYC), summing to 44 s.", "Its runs, timed or not, include those on the perfect crystal, and any on an element, but not those behind its hull of competing phases."]}}